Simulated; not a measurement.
{"formula": "Pr2O2Se", "space_group": "P-3m1", "property": "relaxed structure and formation energy", "method": {"name": "r²SCAN", "program": "our DFT code", "known_error": "On compounds of trivalent lanthanides with 4f in the core in our tests, it missed measured volumes by 1.5% and five formation enthalpies by 0.1 eV per atom on average. Its competing phases and elements may have used any of our builds. Put on one zero, their energies agreed within 0.13 meV per atom in nine of ten, but about one magnetic run in fifty ended in another state."}, "notes": ["A learned potential took the relaxation's first steps, and DFT finished it. No distortion of lower symmetry was looked for, except any that an order of spins or orbitals brings, so the crystal may be unstable against one.", "The hull is built from a list of measured and predicted phases of these elements, in the same method. Most of those were relaxed by a learned potential and then loosely by DFT, which in a few left the potential's cell as it was.", "The formation energy is relative to double hcp Pr, O₂ molecules and trigonal Se.", "Pr is calculated as trivalent, with its 4f electrons held in the core, so their moment and levels are left out. Its PAW file is pslibrary's, regenerated with an added f projector that was set by agreement with VASP.", "Holding 4f in the core leaves false steps in formation energy from one lanthanide to the next. In our tests against measurement, and relative to La₂O₃, the sesquioxides in plain r²SCAN are bound too weakly by 0.4 eV for each Pr, 0.25 for Nd and 0.1 for Sm, and too strongly by up to 0.1 for Tb to Er and 0.2 for Tm. Gd's and Lu's, with 4f in the valence, are 0.15 and 0.2 too weak on that scale. The steps are smaller in alloys. The energy above the hull mostly cancels these steps. A frozen 4f shell overstates the lanthanides' contraction. In our r²SCAN tests against measured cells, insulators' volumes were typically 2% too large with Pr or Nd and 1 to 2% too small with Dy to Tm, against 0.5% too large with Y, La or Lu. Pr's filled 4f level can really lie above the anions' bands, and narrow the gap greatly. Pr₂O₃'s measured optical gap is 3.9 eV (quoted by Boust et al., arXiv:2110.00400), while in our test HSE06 gave 5.3 with Pr's 4f shell frozen.", "The gap in r²SCAN is usually too narrow, unless a real 4f level lies inside it."], "caution": "Some of these results are doubtful; see the notes after them.", "values": {"formation_energy_eV_per_atom": -3.26, "energy_above_hull_meV_per_atom": 0, "band_gap_eV": 2.53, "gap_is_direct": false, "least_direct_gap_eV": 3.15, "density_g_per_cm3": 6.47, "volume_Å3_per_atom": 20.15, "magnetic_order_without_4f_moments": "none", "dimensions_of_bonding": 3, "is_polar": false, "nearest_neighbours_Å": {"Pr–O": 2.4, "Pr–Se": 3.11}, "neighbours": {"Pr": "4 O (1 at 2.40 and 3 at 2.42 Å) and 3 Se at 3.11 Å", "O": "4 Pr (1 at 2.40 and 3 at 2.42 Å)", "Se": "6 Pr at 3.11 Å"}, "shortest_distances_of_other_pairs_Å": {"Pr–Pr": 3.81}, "lowest_mixture_of_other_formulas": [{"formula": "Pr2O3", "space_group": "Ia-3", "share_of_atoms": 0.5, "formation_energy_eV_per_atom": -3.548, "structure_is_from": "the Materials Project"}, {"formula": "Pr2OSe2", "space_group": "P2_1/c", "share_of_atoms": 0.5, "formation_energy_eV_per_atom": -2.731, "structure_is_from": "the Materials Project"}], "energy_above_that_mixture_meV_per_atom": -120}, "measured": ["Measured at an unlisted temperature: a = 4.011 Å and c = 7.055 Å (Weber and Schleid, Zeitschrift für anorganische und allgemeine Chemie 627, 1383, 2001; COD 1532264). The relaxed volume is 2.5% larger. In the measured cell, the relaxed fractional coordinates put every atom within 0.01 Å of its measured place.", "Measured: density 6.65 g/cm³ (hexagonal).", "Measured: volume 19.66 Å³/atom (diffraction).", "Measured: volume 19.57 Å³/atom (diffraction)."], "structure": {"cell": {"a": 4.047, "c": 7.104}, "sites": [["Pr", "2d", "1/3", "2/3", 0.288], ["O", "2d", "1/3", "2/3", 0.6256], ["Se", "1a", 0, 0, 0]], "relaxed_in": "r²SCAN", "before_relaxation": {"source": "a measured one from the Crystallography Open Database", "space_group": "P-3m1", "cell": {"a": 4.011, "c": 7.055}, "sites": [["Pr", "2d", "1/3", "2/3", 0.288], ["O", "2d", "1/3", "2/3", 0.6253], ["Se", "1a", 0, 0, 0]]}}, "notes_on_the_results": {"notes": ["Through its 4 O and 3 Se, Pr shares edges with 12 Pr, and corners with 3 Pr.", "Learned potentials relaxed some other structures of this formula and put them higher, and DFT didn't calculate them, so one may still be lower. The nearest is in space group I4/mmm, and is estimated to lie about 20 meV per atom higher.", "The relaxed crystal is itself among the listed phases, one from the Materials Project, and the Materials Project or the COD lists a sample in its space group.", "No moments survive from a start with parallel spins.", "The band gap is indirect, from A to K. The least direct gap lies at Γ."]}, "run_times": {"relaxation_and_ground_state": ["Our DFT code, r²SCAN single point, 2 runs (5 atoms): 7 s (144 k-points, spin-polarised) and 8 s (450 k-points) on 4 vCPUs.", "Our DFT code, r²SCAN relaxation (5 atoms, 144 k-points, 5 steps): 8 s on 4 vCPUs (AMD EPYC).", "Our DFT code, r²SCAN single point with band energies, 2 runs (5 atoms, 144 k-points): 6 s (bands at 20 k-points) and 14 s (bands at 83 k-points) on 4 vCPUs.", "Together these used 2.9 vCPU-minutes."]}}